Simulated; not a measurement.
{"formula": "CsPbScTe3", "space_group": "P2_1/m", "property": "Bader charges", "method": {"name": "r²SCAN+rVV10, with Bader's analysis of the density", "program": "our DFT code", "known_error": "In our tests on over 100 crystals, our DFT code's and VASP's mean charges of an element differed by 0.01 e in the median, and by about 0.3 e at most, in perchlorates, where our DFT code's match a calculation with all the electrons."}, "notes": ["Sites are numbered by element in the order of the structure's list, and are given only where an element's atoms differ by 0.05 e or more.", "A Bader charge is not an oxidation state: in a salt it's usually smaller, and in an alloy it also counts how the atoms share the space.", "Our own script averages the atoms' charges, and gives any maximum of the density on a bond between two like atoms of a non-metal or metalloid to those atoms.", "The values leave out spin–orbit coupling.", "The remaining notes are on the crystal's structure and ground state.", "The ground state's two gaps alone don't show whether spin–orbit coupling has inverted the bands.", "Without spin–orbit coupling, the gap in r²SCAN+rVV10 of a compound of Pb, Bi or Po can be far wider than the real one, as it is in PbTe and Bi₂Te₃.", "With spin–orbit coupling a gap in r²SCAN+rVV10 is usually too narrow, unless the bands are inverted, so it needn't be nearer the real one than the gap without."], "values": {"mean_charges_e": {"Cs": 0.77, "Pb": 0.46, "Sc": 1.71, "Te": -0.98}, "charges_of_unlike_sites_e": {"Te1": -1.02, "Te2": -1.17, "Te3": -0.75}, "mean_basin_volumes_Å3": {"Cs": 40.3, "Pb": 30.5, "Sc": 12.1, "Te": 47.4}}, "structure": {"cell": {"a": 10.136, "b": 4.349, "c": 10.727, "beta": 107.12}, "sites": [["Cs", "2e", 0.1866, 0.25, 0.2208], ["Pb", "2e", 0.1344, 0.25, 0.5562], ["Sc", "2e", 0.6345, 0.25, 0.1495], ["Te", "2e", 0.1536, 0.25, 0.8347], ["Te", "2e", 0.5622, 0.25, 0.8691], ["Te", "2e", 0.6603, 0.25, 0.4362]], "relaxed_in": "r²SCAN+rVV10", "starting_structure": "a calculated one from the Alexandria database"}, "ground_state": {"method": "r²SCAN+rVV10", "program": "our DFT code", "energy_above_hull_meV_per_atom": 53, "magnetic_order": "none"}, "run_times": {"this_property": ["Our DFT code, r²SCAN+rVV10 single point with Bader charges (12 atoms, 84 k-points): 37 s on 16 vCPUs (Intel Xeon)."]}}